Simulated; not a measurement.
{"formula": "Cs3TlBr4", "space_group": "P2/c", "property": "refractive index and optical absorption", "method": {"name": "r²SCAN+rVV10 by independent particles, moved to HSE06's gap, without excitons, local fields, phonons or spin–orbit coupling", "program": "dft", "known_error": "In our tests on 54 crystals with direct gaps over 1.2 eV, it missed the refractive index measured below the gap by 3% on average, while Abbe numbers were about a quarter too high, and absorption near the edge was often only half the measured."}, "notes": ["If p, d or f levels of Tl form a band edge, spin–orbit coupling mixes them, which can brighten a weak or forbidden transition, though not one that parity forbids, and can shrink the spread between polarisations.", "The onsets share the error of HSE06's gap. In our tests on ten halides of Tl or Pb, HSE06 without spin–orbit coupling missed the measured gap by 0.3 eV on average, either way.", "In our tests on five halides of Tl or Pb, HSE06's gap with the coupling was 0.4 to 1.0 eV narrower than the measured one.", "Coordinates of k are in the reciprocal axes of the conventional cell.", "The remaining notes are on the crystal's structure and ground state.", "Without spin–orbit coupling, the gap in r²SCAN+rVV10 of a halide of Tl or Pb is typically about 10% too narrow.", "With spin–orbit coupling a gap in r²SCAN+rVV10 is usually too narrow, so it needn't be nearer the real one than the gap without."], "caution": "Some of these results are doubtful; see the notes after them.", "values": {"refractive_index_at_long_wavelengths": 1.74, "electronic_permittivity": 3.03, "refractive_index_at_589_nm": 1.78, "birefringence_at_long_wavelengths": 0.006, "birefringence_at_589_nm": 0.007, "abbe_number": 26, "onset_of_direct_absorption_at_1_per_μm_eV": 4.88, "onset_above_band_gap_eV": 0.13, "onset_of_direct_absorption_at_10_per_μm_eV": 5.14, "direct_absorption_at_589_nm_per_μm": 0, "efficiency_of_an_ideal_solar_cell_0.5_μm_thick_by_direct_absorption_percent": 0.0}, "structure": {"cell": {"a": 8.652, "b": 10.013, "c": 8.643, "beta": 109.63}, "sites": [["Cs", "2e", 0, 0.123, 0.25], ["Cs", "2e", 0, 0.6295, 0.25], ["Cs", "2f", 0.5, 0.3729, 0.25], ["Tl", "2f", 0.5, 0.8788, 0.25], ["Br", "4g", 0.2562, 0.3662, 0.5092], ["Br", "4g", 0.27, 0.114, 0.9995]], "relaxed_in": "r²SCAN+rVV10", "starting_structure": "a calculated one from the Alexandria database"}, "ground_state": {"method": "r²SCAN+rVV10", "program": "dft", "energy_above_hull_meV_per_atom": 50, "magnetic_order": "none"}, "notes_on_the_results": {"notes": ["Every transition is moved up by 0.55 eV, which makes the least direct gap 4.75 eV, as in HSE06. That is also its band gap.", "The transition across r²SCAN+rVV10's least direct gap, at the zone-boundary point k = (0.5, 0, 0), is forbidden or nearly so: its Kane energy 2|p|²/m is under 0.01 eV. The first transition at that point whose mean Kane energy is 1 eV or more lies 0.08 eV higher.", "Some polarisation reaches 1 per μm at 4.83 eV, and at 5.07 eV all of them do, a spread of 0.24 eV. The first polarisation lies nearly perpendicular to the bc plane and the last nearly perpendicular to the ab plane, 79° apart.", "Up to 12 eV, the mean ε₂, smoothed by 0.1 eV, has peaks of 4.9 at 6.3 eV and 3.6 at 9.4 eV.", "Spin–orbit coupling, which is left out, narrows the least direct gap by 0.31 eV, and may move the onsets by as much."]}, "run_times": {"this_property": ["HSE06 single point with band energies (16 atoms, 8 k-points, bands at 5 k-points): 29 s on 32 vCPUs (Intel Xeon).", "r²SCAN+rVV10 single point with independent-particle optics (16 atoms, 36 k-points, 184 bands, k·p interpolation between the k-points): 59 s on 16 vCPUs (Intel Xeon).", "r²SCAN+rVV10 single point with independent-particle optics (16 atoms, 36 k-points, 1 k-point for the optics, 52 empty bands): 32 s on 16 vCPUs (Intel Xeon).", "Together these used 40 vCPU-minutes."]}}